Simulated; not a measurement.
{"fragment": "BH3", "formula": "BH3", "face": "Rh(211)", "about": "Part of a network of reactions for the thermal atomic layer deposition of Rh on itself. The slab was cut from the crystal at rev-vdW-DF2's lattice (a = 3.811 Å), and is 8.4 Å thick, with its lowest 50% of atoms held. It has (111) terraces three atoms wide, between (100) steps. In rev-vdW-DF2's tests of this slab with Cl, CO and an adatom, a finer k-mesh than the energies' moved an energy of adsorption by up to 0.02 eV (1.3%), a wider cell (where the site was the same) by 0.006 eV (0.4%), and more held layers by 0.03 eV (1.7%), where the percentages are of those energies' mean size. The clean slab has no moment in rev-vdW-DF2, but r²SCAN+rVV10 has a magnetic state that is 2 meV an atom lower, which isn't used.", "method": "Plane-wave PAW DFT. rev-vdW-DF2 made the structures and vibrations, from starts that learned potentials proposed, and r²SCAN+rVV10, optB88-vdW and RPBE are single points on those structures. optB88-vdW is close kin to rev-vdW-DF2, so their agreement shows little, and RPBE has no dispersion, so it binds large fragments too weakly. A star marks what is adsorbed. Each fragment is alone in its cell on a clean face, where a film that grows is crowded and rough. Energies are electronic, with no zero-point energy unless they say so. The slab is Rh72, with its lowest 36 atoms held, in a cell of 1.07 nm² by 22.5 Å, with a dipole correction. Its k-mesh is 2×2 shifted for structures and 3×3 for energies, which are extrapolated from a Gaussian smearing of 0.2 eV. Each energy had a search for lower electronic states. rev-vdW-DF2's also tested for a magnet, and the other methods have spin only where it found one. Free molecules and solids were relaxed in rev-vdW-DF2 too, in cells and meshes of their own, and each method has one cutoff for them and the slab. Atoms count as bonded within 1.22 times the sum of their covalent radii plus 0.1 Å, and hollows of different stacking aren't told apart. Wavenumbers are with the slab held still, so by the reduced mass the stretch of a bond to one of its atoms is too low, by up to about half where that atom is much the lighter.", "search": "The learned potential PET-MAD relaxed 32 starts, which were made by docking it at random sites. It then tried 16 changes to the lowest. Another learned potential relaxed 96 more starts. DFT relaxed 4 of the proposed structures.", "known_errors": ["Against 9 binding energies of H, O and small molecules on Ru, Rh and Ir, derived from measurements, the mean absolute error was 0.33 eV (29% of the mean size) in rev-vdW-DF2, 0.49 (43%) in r²SCAN+rVV10, 0.33 (29%) in optB88-vdW and 0.29 (25%) in RPBE. In rev-vdW-DF2, all of them were too strong. RPBE's error is mostly that of NH₃ and two alkanes, which it binds too weakly or not at all. In rev-vdW-DF2, 7 differences between them of over 0.2 eV (0.61 on average) were 25% off, and 100% had the right sign. So rev-vdW-DF2 missed our pass mark (0.2 eV and 25%, with differences under 50% off and 85% right in sign). Trends between faces are barely tested. No measured case had a halogen, a precursor or a large ligand, or was on Mo or a compound.", "A random 75 early fragments were searched again, about three times as hard and from another seed. In rev-vdW-DF2 that found a state over 0.1 eV lower (3% of a mean formation energy) in 6 of them, by at most 0.8 eV. The larger ones among them had had about 50 to 65 starts on PET-MAD, where later ones have 112."], "first_starts_that_became_something_else_on_PET-MAD": {"BH2* + H*": 11, "BH* + 2 H*": 4}, "adsorption_energy_eV": {"reaction": "BH3(g) → BH3*", "rev-vdW-DF2": -2.74, "r²SCAN+rVV10": -3.06, "optB88-vdW": -2.51, "RPBE": -2.15, "range": "0.91 eV, 35% of their mean size (0.55 eV without RPBE)", "signs": "agree"}, "desorption": {"about": "Whole, by detailed balance with an ideal gas, assuming that every collision sticks with no barrier, on 15 sites a nm². It may react sooner. The adsorbate's atoms vibrate harmonically on a rigid slab, with imaginary modes and those under 50 cm⁻¹ raised to that, which understates the entropy of what is loosely bound.", "°C": [200, 300, 400], "rev-vdW-DF2_zero_point_change_on_adsorbing_eV": 0.01, "free_energy_of_adsorption_at_10_Pa_eV": {"rev-vdW-DF2": [-1.58, -1.34, -1.09], "r²SCAN+rVV10": [-1.91, -1.66, -1.42], "optB88-vdW": [-1.36, -1.11, -0.87], "RPBE": [-1.0, -0.75, -0.51]}, "log10_rate_constant_per_s": {"rev-vdW-DF2": [-12.5, -7.4, -3.9], "r²SCAN+rVV10": [-16.0, -10.3, -6.3], "optB88-vdW": [-10.2, -5.5, -2.2], "RPBE": [-6.3, -2.3, 0.5], "range": [9.7, 8.0, 6.8], "range_without_RPBE": [5.8, 4.8, 4.1]}}, "in_rev-vdW-DF2": {"bonded": "B to 3 Rh; H to 1 Rh (×3)", "bonds_to_the_slab_Å": {"B1–Rh(s)": [2.1, 2.1, 2.14], "H2–Rh(s)": [1.81], "H3–Rh(s)": [1.83], "H4–Rh(s)": [1.81]}, "own_bonds_Å": {"B1–H2": 1.32, "B1–H3": 1.31, "B1–H4": 1.32}, "bader_charge_e": -0.1, "bader_charges_e": {"B1": 1.06, "H2": -0.39, "H3": -0.39, "H4": -0.39}, "work_function_eV": {"clean": 5.15, "with_it": 5.13}, "d_band_centre_of_the_bonded_atoms_when_clean_eV": -1.69, "largest_move_of_a_slab_atom_Å": 0.12, "wavenumbers_cm-1": "328 375 450 465 645 713 899 906 1229 1772 1825 1841", "poses_and_their_eV_above_it_on_the_structures_mesh": [["B to 3 Rh; H to 1 Rh (×3)", 0.0], ["B to 4 Rh; H to 2 Rh; H to 1 Rh (×2)", 0.05], ["B to 5 Rh; H to 1 Rh (×3)", 0.09], ["B to 3 Rh; H to 1 Rh (×2)", 0.14]], "structure_Å": "B1 0.00 0.00 1.16; H2 1.15 -0.30 1.74; H3 -0.83 -1.02 1.19; H4 -0.53 1.06 1.74; Rh(s) -0.74 -0.90 -0.64; Rh(s) -0.42 1.75 0.06; Rh(s) 1.79 -0.06 0.06"}, "run_times": ["a search for a fragment's poses with the learned potential PET-MAD (76 atoms): 149 s on 16 vCPUs (Intel Xeon).", "relaxations with a learned potential, and not DFT (76 atoms): 14 s on one shared H100.", "rev-vdW-DF2 relaxation of a slab, 5 runs (72 to 76 atoms): 34 to 146 s each on 16 vCPUs (AMD EPYC, Intel Xeon).", "rev-vdW-DF2 single point on a slab, with a search for lower electronic states, 4 runs (72 to 76 atoms): 15 to 804 s each on 16 vCPUs (AMD EPYC, Intel Xeon).", "r²SCAN+rVV10 single point on a slab, with a search for lower electronic states, 2 runs (72 to 76 atoms): 139 to 292 s each on 16 vCPUs (AMD EPYC, Intel Xeon).", "optB88-vdW single point on a slab, with a search for lower electronic states, 2 runs (72 to 76 atoms): 33 to 83 s each on 16 vCPUs (AMD EPYC).", "RPBE single point on a slab, with a search for lower electronic states, 2 runs (72 to 76 atoms): 38 to 54 s each on 16 vCPUs (AMD EPYC).", "rev-vdW-DF2 force constants of an adsorbate by finite differences in the DFT code (76 atoms): 812 s on 16 vCPUs (Intel Xeon)."]}